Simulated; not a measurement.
{"formula": "VSbSe4", "space_group": "C2/m", "property": "magnetic ground state among collinear orders", "method": {"name": "r²SCAN+rVV10", "program": "dft", "known_error": "On insulators without a U in our tests, it told rightly whether a magnet has a net moment or is an antiferromagnet in 124 of 135, missed measured ordered moments by 0.4 μB on average, and gave an order to 9 of 22 that really have none. Its competing phases and elements may have used any of our builds. Put on one zero, their energies agreed within 0.13 meV per atom in nine of ten, but about one magnetic run in fifty ended in another state."}, "notes": ["The moments are spins alone, and a site's is that within a sphere whose radius is about 0.4 of its atom's shortest bond.", "A label such as Se1 counts that element's sites, in the structure's order.", "The values with spin–orbit coupling rest on a further run, with no atom moved and the spins started along c. All the others leave it out.", "The ground state's two gaps alone don't show whether spin–orbit coupling has inverted the bands."], "caution": "Some of these results are doubtful; see the notes after them.", "structure": {"cell": {"a": 12.345, "b": 3.654, "c": 6.561, "beta": 98.95}, "sites": [["V", "2a", 0, 0, 0], ["Sb", "2d", 0, 0.5, 0.5], ["Se", "4i", 0.1262, 0, 0.3465], ["Se", "4i", 0.3808, 0, 0.1223]], "relaxed_in": "r²SCAN+rVV10", "starting_structure": "a calculated one from the Alexandria database"}, "values": {"magnetic_order": "antiferromagnetic", "kind_of_order_is_decided_in_this_method": true, "net_moment_μB_per_formula_unit": 0.0, "site_moments_μB": {"V": [1.53, -1.53], "Se1": [0.1, -0.1]}, "with_spin_orbit": {"sizes_of_spin_moments_μB": {"V": 1.53}}, "without_it_on_the_same_k_points": {"sizes_of_spin_moments_μB": {"V": 1.53}}, "list_of_orders": [{"order": "the ground state's order (spins opposed in all of the V–V pairs at 3.64 Å, half at 6.40 Å and all at 6.58 Å)", "energy_meV_per_magnetic_atom": -69}, {"order": "spins opposed in none of the V–V pairs at 3.64 Å, none at 6.40 Å and all at 6.58 Å", "energy_meV_per_magnetic_atom": -35}, {"order": "spins opposed in none of the V–V pairs at 3.64 Å, all at 6.40 Å and all at 6.58 Å", "energy_meV_per_magnetic_atom": -35}, {"order": "spins opposed in all of the V–V pairs at 3.64 Å, half at 6.40 Å and none at 6.58 Å", "energy_meV_per_magnetic_atom": -16.8}, {"order": "parallel spins", "energy_meV_per_magnetic_atom": 0}]}, "ground_state": {"method": "r²SCAN+rVV10", "program": "dft", "energy_above_hull_meV_per_atom": 14}, "notes_on_the_results": {"notes": ["By their coarse meshes of k-points, the list's energies can be several meV off.", "Spins are opposed in all of the V–V pairs at 3.65 Å. The spins form alternating (1 1 −1) layers, 3.1 Å apart.", "This is the lowest state found from 12 collinear starts. The list's distances and energies, per V, are from rougher runs with fewer k-points, on the structure relaxed from parallel spins. With the two compared states relaxed and with the full k-points, this state lies 73 meV per V below parallel spins. The list leaves out further states, from +1.2 up.", "Calculated moments can open a gap as narrow as this crystal's in one that is really a metal, as r²SCAN's do in TaSe₂, though a real gap may also be wider."]}}